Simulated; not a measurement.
{"material": "amorphous GeO₂", "defect": "Co in place of Ge", "method": "These results are calculated by density functional theory, in the hybrid HSE06 unless a key names another functional. The film is modelled by 6 periodic cells, with no surface, which were chosen from 11 for a low energy and a wide gap. First the learned potential PET-MAD-S 1.6 quenched them from the melt at about 60 K/ps, with springs to keep hot anions from pairing. r²SCAN then aged each by keeping whichever of over 100 local disturbances lowered it, and r²SCAN+rVV10 relaxed it to zero stress. Plain r²SCAN then relaxed its atoms once more. Each site is a random Ge atom of a cell. The film only relaxes about the defect, and isn't melted or annealed with it, so an impurity that was there during growth may be bonded otherwise. Our plane-wave PAW DFT code relaxed each charge at fixed volume and spin, first in r²SCAN (500 eV) from distorted starts and from the neighbouring charges' structures, and then in HSE06 (450 eV) from the best of those, at the k-point (¼, ¼, ¼), with Γ too for the band edges. Spin–orbit coupling and zero-point motion are left out. Charged cells have Kumagai and Oba's correction, and vertical levels that of Gake et al., both in our own code, with the film's dielectric constants from perturbation theory in r²SCAN, at Γ in one to three of its cells.", "known_error": "In our tests, mostly on vacancies, H and main-group guests in oxides and nitrides, a site's thermodynamic level in HSE06 moved by 0.05 eV in VASP at the same structures (root mean square), by 0.2 in a cell four times as large, and by 0.2 with 60% more starts, which moved a mean of six sites by 0.1. Most hardly moved, and a few by 1 eV or more. Those starts moved HSE06's vertical levels by 0.4 eV, and formation energies in both HSE06 and r²SCAN by 0.2, apart from two sites in Si₃N₄. Where we compared them, HSE06's gaps of such cells lay from about 1.5 eV under measured ones (SiO₂ and AlN) to about 1 over (Nb₂O₅), so whether a level near an edge is in a real film's gap isn't settled.", "check_against_measurements": "In HSE06, eleven vertical levels in amorphous oxides were 0.9 eV from measured absorption, photoemission and detrapping energies (root mean square), which misses our bar of 0.6, though an absorption also has the attraction that these leave out. The error in a change was 1.2 eV, against 2.1 for predicting none. HSE06's thermodynamic levels in two silicate glasses failed against redox potentials in melts: under 80% of pairs were in order, and changes were worse than predicting none. A melt compensates each charge and these cells don't, and the errors follow the defect's charge, by about 1 eV for each unit.", "definitions": "A level is the Fermi level at which two relaxed charges are equal in energy, whatever barrier lies between them. A vertical level keeps the atoms of its first charge, and has no attraction between electron and hole. Each method's edges are its own highest filled and lowest empty levels of the same cell with nothing added. They can be tail states, and they and the film's own traps can lie on the miscoordinated atoms that a fast quench leaves. U is the level at which a charge gains an electron less that at which it loses one. It is given only at sites where every carrier is on or beside the defect, and the spin on the Co changes in both steps with no bond between anions made or broken, so its mean needn't be the difference of the mean levels. A carrier counts as spread if under about half of it lies in a sphere of 15 atoms' volume. So small a cell can't hold a shallow, hydrogen-like state. A state with no unpaired electron is spin-restricted. Each method has its own state of each charge, which is the lowest that it found, except that one with a spread carrier has to be 0.7 eV lower to count, and one with a carrier trapped elsewhere 0.5 eV. Charges that weren't tried can be lower, as the film itself can trap further carriers. A bond is any contact within 0.45 Å of the covalent radii's sum that no third atom bridges at over 80°. Formation energies have the Fermi level at the method's own valence edge, and exchange atoms with fcc Co and Ge. They leave out what the glass itself gained, where undoing the defect shows a gain. If the Co held all the change, its formal valence would be the charge plus 4. An atom's spin or share is that in its Voronoi cell.", "charges_tried": ["+1", "0", "−1", "−2"], "charges_left_out_as_too_large_for_the_cell": ["−3"], "site": "3 of 6", "place_angstrom": [2.0, 2.02, 1.75], "bonds_of_the_Ge_that_was_there_in_r2scan": "O at 1.73, O at 1.74, O at 1.75, O at 1.78 Å", "the_host_cells_atoms_by_number_of_bonds_in_r2scan": {"Ge": {"4": 36}, "O": {"2": 72}}, "structure_before_relaxing_made_from_the_r2scan_host": {"lattice_angstrom": [[11.871, 0.337, -0.143], [0.337, 11.503, -0.163], [-0.143, -0.163, 11.832]], "positions_angstrom": {"Ge1": [6.49, 5.72, 2.57], "Ge2": [10.63, 5.95, 10.09], "Ge3": [8.64, 4.11, 6.23], "Ge4": [8.66, 0.97, 2.35], "Ge5": [1.53, 6.76, 9.7], "Ge6": [4.38, 7.47, 6.93], "Ge7": [0.75, 2.35, 8.6], "Ge8": [7.07, 1.89, 9.2], "Ge9": [11.28, 3.76, 1.53], "Ge10": [10.43, 9.79, 6.23], "Ge11": [10.94, 9.11, 3.03], "Ge12": [4.74, 0.14, 9.96], "Ge13": [5.95, 2.52, 6.36], "Ge14": [2.96, 2.74, 10.77], "Ge15": [10.2, 1.43, 7.1], "Ge16": [7.87, 9.61, 2.32], "Ge17": [10.35, 2.69, 4.35], "Ge18": [2.46, -0.08, 8.07], "Ge19": [8.98, 5.79, 0.71], "Ge20": [9.36, 3.16, 10.89], "Ge21": [9.09, 7.11, 7.65], "Ge22": [11.99, 11.28, 1.02], "Ge23": [6.32, 7.17, 9.45], "Ge24": [1.17, 9.81, 10.39], "Ge25": [5.7, 9.36, 11.66], "Ge26": [5.48, 4.32, 10.56], "Ge27": [6.53, 2.87, 1.51], "Ge28": [1.08, 4.96, 7.02], "Ge29": [4.41, 2.28, 3.77], "Ge30": [5.75, 7.99, 4.33], "Ge31": [1.73, 9.08, 6.42], "Ge32": [0.99, 6.77, 4.46], "Ge33": [3.48, 6.62, 2.73], "Ge34": [3.84, 4.47, 5.81], "Ge35": [3.2, 8.12, 0.17], "O36": [11.49, 7.48, 3.33], "O37": [11.06, 1.67, 5.58], "O38": [2.1, 1.61, 7.77], "O39": [6.76, 9.13, 3.55], "O40": [5.52, 8.43, 6.01], "O41": [2.46, 7.19, 1.43], "O42": [9.08, 2.77, 7.31], "O43": [4.82, 8.44, 0.72], "O44": [2.28, 10.72, 6.39], "O45": [10.09, 0.27, 1.73], "O46": [4.38, 3.99, 4.21], "O47": [9.88, 4.24, 5.01], "O48": [7.93, 7.46, 8.9], "O49": [0.08, 3.75, 7.76], "O50": [7.67, 6.58, 1.54], "O51": [3.05, 7.05, 10.5], "O52": [8.33, 4.36, -0.11], "O53": [6.54, 6.42, 4.16], "O54": [0.44, 5.8, 10.69], "O55": [4.79, 3.66, 7.03], "O56": [0.74, 8.33, 9.57], "O57": [7.11, 3.57, 5.57], "O58": [8.68, 1.9, 9.9], "O59": [10.59, 2.71, 0.29], "O60": [4.82, 10.84, 11.33], "O61": [4.43, 10.92, 8.32], "O62": [7.86, 1.84, 1.06], "O63": [2.23, 5.81, 3.68], "O64": [4.19, 7.98, 3.56], "O65": [1.06, 0.57, 1.58], "O66": [0.29, 6.03, 5.89], "O67": [5.19, 6.67, 8.23], "O68": [9.32, 8.48, 6.59], "O69": [6.66, 1.46, 7.54], "O70": [6.44, 0.49, 10.02], "O71": [2.78, 1.84, 3.31], "O72": [0.3, 9.51, 2.17], "O73": [10.33, 5.21, 1.71], "O74": [7.35, 9.62, 0.65], "O75": [1.84, 11.0, 9.33], "O76": [2.95, 8.32, 7.47], "O77": [11.46, 2.91, 3.05], "O78": [10.56, 6.72, 8.52], "O79": [6.13, 5.95, 10.69], "O80": [3.72, 4.3, 10.41], "O81": [9.85, 11.31, 6.92], "O82": [3.98, 1.7, 9.82], "O83": [1.92, 5.91, 8.23], "O84": [11.67, 10.81, 11.13], "O85": [1.7, 8.34, 4.85], "O86": [10.59, 10.02, 4.5], "O87": [3.21, 2.17, 0.51], "O88": [3.9, 6.21, 5.83], "O89": [6.46, 3.53, 9.34], "O90": [1.13, 3.53, 1.41], "O91": [9.57, 6.65, 11.31], "O92": [7.99, 11.25, 2.85], "O93": [11.98, 9.39, 6.93], "O94": [5.69, 3.48, 0.15], "O95": [11.3, 1.53, 8.46], "O96": [8.88, 1.99, 3.73], "O97": [5.07, 1.51, 5.2], "O98": [4.82, 5.72, 2.0], "O99": [5.89, 8.75, 10.04], "O100": [9.41, 8.8, 2.23], "O101": [2.19, 4.01, 6.08], "O102": [1.3, 2.78, 10.2], "O103": [5.44, 1.89, 2.43], "O104": [2.25, 9.48, 11.74], "O105": [10.28, 4.25, 9.87], "O106": [7.13, 4.12, 2.59], "O107": [8.41, 5.7, 6.88], "Co108": [2.0, 2.02, 1.75]}}, "gap_in_hse06_ev": 5.15, "gap_in_r2scan_ev": 3.84, "levels": [{"charges": "+1/0", "above_valence_edge_in_hse06_ev": 0.92, "below_conduction_edge_in_hse06_ev": 4.23, "above_valence_edge_in_r2scan_ev": 0.26, "notes_on_hse06": ["Here the spin changes on the atoms beside the Co, and hardly on the Co itself."]}, {"charges": "0/−1", "above_valence_edge_in_hse06_ev": 2.5, "below_conduction_edge_in_hse06_ev": 2.65, "above_valence_edge_in_r2scan_ev": 2.22}, {"charges": "−1/−2", "above_valence_edge_in_hse06_ev": 4.5, "below_conduction_edge_in_hse06_ev": 0.65, "above_valence_edge_in_r2scan_ev": 3.96}], "vertical_levels": [{"from_charge": "+1", "to_charge": "0", "above_valence_edge_in_hse06_ev": 2.59, "below_conduction_edge_in_hse06_ev": 2.56}, {"from_charge": "0", "to_charge": "+1", "above_valence_edge_in_hse06_ev": -0.21, "below_conduction_edge_in_hse06_ev": 5.36, "notes_on_hse06": ["Here it lies within the valence band."]}, {"from_charge": "0", "to_charge": "−1", "above_valence_edge_in_hse06_ev": 3.42, "below_conduction_edge_in_hse06_ev": 1.73}, {"from_charge": "−1", "to_charge": "0", "above_valence_edge_in_hse06_ev": 1.32, "below_conduction_edge_in_hse06_ev": 3.83}, {"from_charge": "−1", "to_charge": "−2", "above_valence_edge_in_hse06_ev": 5.97, "below_conduction_edge_in_hse06_ev": -0.82, "notes_on_hse06": ["Here it lies within the conduction band."]}, {"from_charge": "−2", "to_charge": "−1", "above_valence_edge_in_hse06_ev": 3.33, "below_conduction_edge_in_hse06_ev": 1.82}], "u_by_charge_in_hse06_ev": {"−1": 2.0}, "states_in_hse06": [{"charge": "+1", "unpaired_electrons": 4, "carriers": "on or beside the defect", "lowest_of_the_charges_tried_at_fermi_levels": "below 0.92 eV", "formation_energy_in_r2scan_ev": 2.91, "correction_included_in_hse06_ev": 0.27, "bonds_of_the_added_Co": "O at 1.75, O at 1.77, O at 1.79, O at 1.99, O at 2.11 Å", "atoms_with_most_spin": [{"atom": "Co108", "spin": 3.35}, {"atom": "O77", "spin": -0.58, "from_the_added_atom_angstrom": 2.1, "bonds": "Ge at 1.73, Co at 2.11 Å"}, {"atom": "O87", "spin": 0.47, "from_the_added_atom_angstrom": 1.8, "bonds": "Ge at 1.76, Co at 1.77 Å"}, {"atom": "O65", "spin": 0.45, "from_the_added_atom_angstrom": 1.7, "bonds": "Co at 1.75, Ge at 1.77 Å"}], "other_minima": [{"uncorrected_energy_over_this_in_hse06_ev": 0.2, "unpaired_electrons": 4}, {"uncorrected_energy_over_this_in_hse06_ev": 0.42, "unpaired_electrons": 2}, {"uncorrected_energy_over_this_in_hse06_ev": 0.55, "unpaired_electrons": 2}, {"uncorrected_energy_over_this_in_hse06_ev": 1.04, "unpaired_electrons": 0}], "unpaired_electrons_tried_in_either_method": [0, 2, 4], "starts": {"HSE06": 10, "r²SCAN": 20}, "largest_force_ev_per_angstrom": 0.034, "relaxed_positions_of_atoms_that_moved_over_0.15_angstrom": {"Ge1": [6.49, 5.98, 2.52], "Ge3": [8.94, 3.99, 5.99], "Ge4": [8.89, 1.11, 1.94], "Ge5": [1.65, 6.62, 9.8], "Ge6": [4.47, 7.61, 6.93], "Ge9": [10.74, 3.67, 1.61], "Ge10": [10.35, 9.73, 6.34], "Ge11": [10.79, 9.06, 3.11], "Ge13": [6.21, 2.44, 6.26], "Ge14": [2.68, 2.59, 10.98], "Ge15": [10.15, 1.28, 7.11], "Ge16": [7.89, 10.03, 2.52], "Ge17": [10.99, 2.47, 4.35], "Ge19": [8.83, 5.86, 0.58], "Ge20": [9.27, 3.27, 10.7], "Ge21": [9.09, 6.93, 7.51], "Ge22": [11.84, 11.14, 0.83], "Ge23": [6.39, 7.02, 9.49], "Ge24": [1.38, 9.69, 10.29], "Ge25": [6.07, 9.16, 11.66], "Ge26": [5.29, 4.18, 10.56], "Ge27": [6.5, 3.05, 1.56], "Ge28": [1.25, 5.0, 7.04], "Ge29": [4.52, 2.13, 3.81], "Ge30": [5.89, 8.32, 4.39], "Ge31": [1.66, 9.19, 6.3], "Ge33": [3.52, 6.91, 2.9], "Ge34": [4.06, 4.47, 5.81], "Ge35": [3.39, 8.15, 0.21], "O37": [10.78, 1.17, 5.45], "O38": [2.17, 1.71, 7.87], "O39": [6.75, 9.69, 3.76], "O40": [5.69, 8.56, 6.1], "O41": [2.56, 7.55, 1.61], "O42": [9.29, 2.81, 7.23], "O43": [5.06, 8.33, 0.69], "O44": [2.27, 10.82, 6.28], "O45": [9.84, 0.16, 0.9], "O46": [4.38, 3.84, 4.2], "O47": [10.23, 3.94, 4.81], "O48": [7.69, 6.54, 8.46], "O50": [7.51, 6.73, 1.28], "O51": [3.08, 6.8, 10.78], "O52": [8.23, 4.47, -0.34], "O53": [6.78, 6.86, 3.99], "O55": [5.11, 3.63, 6.92], "O56": [0.97, 8.19, 9.53], "O57": [7.43, 3.36, 5.37], "O59": [10.55, 2.88, 0.09], "O60": [4.98, 10.07, 10.68], "O61": [4.5, 11.3, 8.15], "O62": [7.9, 2.15, 1.01], "O63": [2.32, 6.02, 3.82], "O64": [4.27, 8.24, 3.75], "O65": [0.73, 0.61, 1.62], "O66": [0.42, 6.09, 5.96], "O67": [4.98, 7.44, 8.56], "O68": [9.18, 8.48, 6.73], "O69": [6.88, 1.44, 7.51], "O70": [6.25, 0.64, 10.14], "O71": [3.04, 1.38, 3.29], "O72": [0.04, 9.6, 2.23], "O73": [9.9, 5.16, 1.79], "O74": [7.17, 10.24, 0.94], "O75": [1.9, 10.83, 9.13], "O76": [2.89, 8.3, 7.16], "O77": [12.66, 2.58, 3.91], "O79": [5.82, 5.81, 10.6], "O80": [3.58, 3.91, 10.26], "O81": [9.74, 11.22, 7.08], "O82": [3.47, 1.07, 10.75], "O83": [2.09, 5.83, 8.31], "O84": [11.84, 10.61, 10.99], "O85": [1.45, 8.51, 4.72], "O86": [10.43, 9.9, 4.6], "O87": [2.57, 2.77, 0.89], "O88": [4.38, 6.17, 5.92], "O89": [6.31, 3.43, 9.37], "O90": [0.47, 3.45, 2.37], "O92": [8.48, 11.64, 2.98], "O94": [5.5, 3.55, 0.27], "O95": [11.37, 1.46, 8.32], "O96": [10.07, 2.3, 2.74], "O97": [5.3, 1.4, 5.19], "O98": [4.77, 5.9, 2.21], "O99": [7.03, 8.27, 10.51], "O100": [9.22, 8.92, 2.34], "O101": [2.41, 4.09, 6.14], "O102": [1.09, 2.67, 10.27], "O103": [5.61, 1.89, 2.47], "O104": [2.48, 9.49, 11.62], "O105": [10.18, 4.33, 9.67], "O106": [7.09, 4.35, 2.56], "O107": [8.97, 5.68, 6.31], "Co108": [1.73, 1.92, 2.2]}}, {"charge": "0", "unpaired_electrons": 5, "carriers": "on or beside the defect", "lowest_of_the_charges_tried_at_fermi_levels": "above 0.92 eV and below 2.50 eV", "formation_energy_in_r2scan_ev": 3.17, "bonds_of_the_added_Co": "O at 1.75, O at 1.76, O at 1.79, O at 1.83 Å", "atoms_with_most_spin": [{"atom": "Co108", "spin": 3.34}, {"atom": "O87", "spin": 0.42, "from_the_added_atom_angstrom": 1.8, "bonds": "Ge at 1.75, Co at 1.75 Å"}, {"atom": "O65", "spin": 0.37, "from_the_added_atom_angstrom": 1.8, "bonds": "Ge at 1.74, Co at 1.76 Å"}, {"atom": "O90", "spin": 0.36, "from_the_added_atom_angstrom": 1.8, "bonds": "Ge at 1.74, Co at 1.83 Å"}], "other_minima": [{"uncorrected_energy_over_this_in_hse06_ev": 0.28, "unpaired_electrons": 3}, {"uncorrected_energy_over_this_in_hse06_ev": 0.66, "unpaired_electrons": 5}], "unpaired_electrons_tried_in_either_method": [1, 3, 5], "starts": {"HSE06": 3, "r²SCAN": 18}, "largest_force_ev_per_angstrom": 0.009, "relaxed_positions_of_atoms_that_moved_over_0.15_angstrom": {"Ge22": [11.88, 11.23, 0.92], "O39": [6.69, 9.28, 3.58], "O45": [9.9, 0.15, 1.4], "O65": [0.84, 0.62, 1.61], "O74": [7.31, 9.75, 0.73], "O77": [11.61, 3.13, 3.12], "O96": [9.05, 2.12, 3.48]}}, {"charge": "−1", "unpaired_electrons": 4, "carriers": "on or beside the defect", "lowest_of_the_charges_tried_at_fermi_levels": "above 2.50 eV and below 4.50 eV", "formation_energy_in_r2scan_ev": 5.39, "correction_included_in_hse06_ev": 0.3, "bonds_of_the_added_Co": "O at 1.81, O at 1.83, O at 1.84, O at 1.94 Å", "atoms_with_most_spin": [{"atom": "Co108", "spin": 3.17}, {"atom": "O71", "spin": 0.2, "from_the_added_atom_angstrom": 1.8, "bonds": "Ge at 1.70, Co at 1.83 Å"}, {"atom": "O87", "spin": 0.2, "from_the_added_atom_angstrom": 1.8, "bonds": "Ge at 1.70, Co at 1.84 Å"}, {"atom": "O65", "spin": 0.19, "from_the_added_atom_angstrom": 1.8, "bonds": "Ge at 1.70, Co at 1.81 Å"}], "other_minima": [{"uncorrected_energy_over_this_in_hse06_ev": 0.49, "unpaired_electrons": 2}], "unpaired_electrons_tried_in_either_method": [0, 2, 4], "starts": {"HSE06": 2, "r²SCAN": 16}, "largest_force_ev_per_angstrom": 0.011, "relaxed_positions_of_atoms_that_moved_over_0.15_angstrom": {"Ge4": [8.7, 0.99, 2.17], "Ge9": [11.43, 3.86, 1.46], "Ge16": [7.83, 9.74, 2.39], "Ge17": [10.5, 2.76, 4.23], "Ge22": [11.84, 11.19, 0.89], "O39": [6.62, 9.34, 3.56], "O45": [9.82, 0.07, 1.28], "O53": [6.59, 6.57, 4.11], "O65": [0.78, 0.51, 1.64], "O71": [2.77, 1.78, 3.47], "O72": [0.1, 9.43, 2.08], "O74": [7.31, 9.78, 0.73], "O77": [11.69, 3.17, 3.08], "O84": [11.66, 10.69, 11.0], "O87": [3.16, 2.0, 0.5], "O90": [1.2, 3.58, 1.19], "O92": [8.11, 11.35, 2.93], "O94": [5.6, 3.6, 0.29], "O96": [9.13, 2.1, 3.41], "O100": [9.25, 8.74, 2.38], "Co108": [1.92, 1.9, 1.85]}}, {"charge": "−2", "unpaired_electrons": 3, "carriers": "on or beside the defect", "lowest_of_the_charges_tried_at_fermi_levels": "above 4.50 eV", "formation_energy_in_r2scan_ev": 9.35, "correction_included_in_hse06_ev": 1.05, "bonds_of_the_added_Co": "O at 1.87, O at 1.91, O at 1.92, O at 2.29 Å", "atoms_with_most_spin": [{"atom": "Co108", "spin": 2.72}], "unpaired_electrons_tried_in_either_method": [1, 3], "starts": {"HSE06": 1, "r²SCAN": 12}, "largest_force_ev_per_angstrom": 0.008, "relaxed_positions_of_atoms_that_moved_over_0.15_angstrom": {"Ge2": [10.44, 6.08, 10.05], "Ge3": [9.0, 4.12, 5.83], "Ge4": [8.68, 0.91, 1.95], "Ge7": [0.81, 2.27, 8.49], "Ge9": [11.71, 3.96, 1.06], "Ge10": [10.36, 9.77, 6.1], "Ge11": [10.72, 8.82, 2.94], "Ge12": [4.58, 0.24, 10.02], "Ge13": [6.26, 2.58, 6.36], "Ge14": [2.38, 2.69, 11.32], "Ge15": [10.42, 1.41, 6.62], "Ge16": [7.79, 9.79, 2.49], "Ge17": [10.78, 2.69, 3.76], "Ge21": [9.0, 7.06, 7.45], "Ge22": [11.63, 11.05, 0.89], "Ge23": [6.26, 6.93, 9.49], "Ge25": [5.86, 9.23, 11.6], "Ge26": [5.07, 4.1, 10.71], "Ge27": [6.35, 2.8, 1.66], "Ge29": [4.41, 1.99, 4.0], "Ge31": [1.64, 9.12, 6.26], "Ge33": [3.5, 6.72, 2.88], "Ge34": [4.01, 4.41, 5.86], "O36": [11.36, 7.25, 3.35], "O37": [11.23, 1.59, 5.06], "O38": [2.24, 1.65, 7.7], "O39": [6.63, 9.43, 3.72], "O40": [5.62, 8.42, 6.12], "O41": [2.51, 7.41, 1.63], "O42": [9.46, 2.84, 6.92], "O43": [4.92, 8.32, 0.64], "O45": [9.57, -0.11, 0.92], "O46": [4.38, 3.77, 4.29], "O47": [10.13, 4.13, 4.51], "O48": [7.55, 6.66, 8.34], "O50": [7.65, 6.42, 1.52], "O51": [2.93, 6.93, 10.72], "O53": [6.69, 6.59, 4.11], "O54": [0.2, 5.99, 10.71], "O55": [5.05, 3.67, 7.03], "O56": [0.91, 8.39, 9.48], "O57": [7.34, 3.67, 5.51], "O59": [10.75, 2.77, 0.13], "O60": [4.78, 10.42, 10.97], "O61": [4.51, 11.13, 8.23], "O62": [7.54, 1.76, 0.95], "O64": [4.21, 8.05, 3.76], "O65": [0.19, 0.29, 2.24], "O67": [4.82, 7.16, 8.56], "O68": [9.14, 8.61, 6.64], "O69": [7.03, 1.63, 7.59], "O71": [2.9, 1.26, 3.91], "O72": [-0.2, 9.09, 1.77], "O73": [10.53, 5.26, 1.37], "O74": [7.15, 10.01, 0.9], "O75": [1.97, 10.97, 9.24], "O76": [2.82, 8.23, 7.18], "O77": [12.05, 3.26, 2.69], "O78": [10.35, 6.96, 8.55], "O79": [5.81, 5.71, 10.63], "O80": [3.33, 4.13, 10.7], "O81": [9.87, 11.4, 6.51], "O82": [3.75, 1.7, 10.28], "O84": [11.78, 10.84, 10.99], "O85": [1.5, 8.4, 4.69], "O86": [10.57, 9.81, 4.37], "O87": [2.67, 1.71, 0.75], "O88": [4.24, 6.13, 5.88], "O89": [6.16, 3.34, 9.57], "O90": [1.35, 4.03, 0.54], "O91": [9.28, 6.67, 11.22], "O92": [8.3, 11.37, 2.99], "O94": [5.47, 3.66, 0.48], "O95": [11.49, 1.36, 7.98], "O96": [9.4, 2.16, 2.89], "O97": [5.47, 1.45, 5.32], "O98": [4.8, 5.79, 2.19], "O99": [6.7, 8.38, 10.33], "O100": [9.06, 8.59, 2.43], "O101": [2.36, 4.07, 6.22], "O102": [1.02, 2.49, 10.16], "O103": [5.35, 1.73, 2.55], "O105": [10.14, 4.39, 9.76], "O106": [7.02, 4.03, 2.73], "O107": [9.1, 5.79, 6.29], "Co108": [1.78, 1.35, 2.36]}}]}